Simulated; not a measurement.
{"fragment": "F", "formula": "F", "covered_by": "C*, 8 in the cell, or 7.4 a nm²", "face": "RuAl(100)", "about": "Part of a network of reactions for the thermal atomic layer deposition of RuAl on itself. The slab was cut from the crystal at rev-vdW-DF2's lattice (a = 2.993 Å), and is 8.8 Å thick, with its lowest 57% of atoms held and Al outermost. In rev-vdW-DF2 it had the lowest surface energy of 8 endings of 5 low-index faces that aren't polar, each in its smallest cell, at chemical potentials midway between those of the film's equilibria with its two neighbouring solids. In rev-vdW-DF2's tests of this slab with Cl, CO and an adatom, a finer k-mesh than the energies' moved an energy of adsorption by up to 0.02 eV (0.9%), a wider cell (where the site was the same) by 0.02 eV (0.9%), and more held layers by 0.02 eV (1.2%), where the percentages are of those energies' mean size.", "method": "Plane-wave PAW DFT in our DFT code. rev-vdW-DF2 made the structures and vibrations, from starts that learned potentials proposed, and r²SCAN+rVV10, optB88-vdW and RPBE are single points on those structures. optB88-vdW is close kin to rev-vdW-DF2, so their agreement shows little. RPBE has no dispersion, so it binds large fragments too weakly, to the slab and to each other. A star marks what is adsorbed. Energies are electronic, with no zero-point energy unless they say so. PET-MAD ran with D3 dispersion. The slab is Al48Ru36, with its lowest 48 atoms held, in a cell of 1.07 nm² by 25 Å, with a dipole correction. Its k-mesh is 2×2 shifted for structures and 3×3 for energies, which are extrapolated from a Gaussian smearing of 0.2 eV. Each energy had a search for lower electronic states. rev-vdW-DF2's also tested for a magnet, and the other methods have spin only where it found one. In a bond or a structure the slab's atoms are marked (s) and the layer's (l), and z is from the slab's highest atom under the layer alone. Atoms count as bonded within 1.22 times the sum of their covalent radii plus 0.1 Å, and hollows of different stacking aren't told apart. Wavenumbers are with the slab held still, so by the reduced mass the stretch of a bond to one of its atoms is too low, by up to about half where that atom is much the lighter. The layer is held still too, so the stretch of a heavy atom's bond to one of its light atoms can be several times too low. The layer's copies are spectators, and whatever the equation names is added to them. Every structure has that same count, which stay whole on the slab but are arranged anew, and its energy is taken against the layer alone, as its own search arranged it, which needn't be the lowest way. What is added can squeeze the spectators into the rest of a small cell, which can cost more than on a wide face at this coverage. Only a metal atom that is added, bare or in a complex, may bond to spectators, and not if one of its ligands is their like. Any other bond to one counts as another species, and so as another step. Whether such a layer would form, or last at a process's temperature, isn't tested here.", "the_layer_alone_in_rev-vdW-DF2": {"copies_by_their_bonds": {"C to 4 Al and 1 Ru": 3, "C to 2 Al and 2 Ru": 3, "C to 3 Al and 1 Ru": 2}, "it_rebuilds_the_face": "It moves atoms of the slab by up to about 1.1 Å."}, "known_errors": ["Against 9 binding energies of H, O and small molecules on Ru, Rh and Ir, derived from measurements, the mean absolute error was 0.33 eV (29% of the mean size) in rev-vdW-DF2, 0.49 (43%) in r²SCAN+rVV10, 0.33 (29%) in optB88-vdW and 0.29 (25%) in RPBE. In rev-vdW-DF2, all of them were too strong. RPBE's error is mostly that of NH₃ and two alkanes, which it binds too weakly or not at all. In rev-vdW-DF2, 7 differences between them of over 0.2 eV (0.61 on average) were 25% off, and 100% had the right sign. So rev-vdW-DF2 missed our pass mark (0.2 eV and 25%, with differences under 50% off and 85% right in sign). Trends between faces are barely tested. No measured case had a halogen, a precursor or a large ligand, or was on Mo or a compound.", "That check is of clean faces. Among spectators only two values were checked, water's binding among O on Ru and CO's barrier to burning among O on Rh (with 0.44 of a layer, against the measured 0.5), and the mean absolute error was 0.18 eV (20% of the mean size) in rev-vdW-DF2, 0.33 (37%) in r²SCAN+rVV10, 0.18 (21%) in optB88-vdW and 0.27 (30%) in RPBE. These are too few for a pass.", "A lower arrangement may exist. A fragment that is no step's reactant has seldom had such a start.", "Of 161 random states and tops on covered faces, a search twice as long from another seed found one lower by over 0.1 eV for 29 (18%), by 1.12 eV at most, and only a higher one for 25. It found one for 1 of the 2 that had none.", "In 14 random cases with no spin in the narrower cells, VASP's r²SCAN+rVV10 gave the saddles' heights over their two ends within 0.008 eV of this program's on average (1.0% of their mean size), and 0.04 eV at worst."], "search": "The learned potential PET-MAD relaxed 68 starts, and then 32 changes to the lowest. Another learned potential relaxed the lowest again. DFT relaxed 4 of the proposed structures.", "reaction": "F(g) → F*", "its_energy_eV": {"covered": {"rev-vdW-DF2": -5.85, "r²SCAN+rVV10": -5.75, "optB88-vdW": -5.88, "RPBE": -5.42, "range": "0.46 eV, 8% of their mean size (0.13 eV without RPBE)", "signs": "agree"}, "clean": {"rev-vdW-DF2": -5.93, "r²SCAN+rVV10": -5.72, "optB88-vdW": -5.96, "RPBE": -5.56}}, "rise_from_the_clean_face_eV": {"rev-vdW-DF2": 0.08, "r²SCAN+rVV10": -0.04, "optB88-vdW": 0.08, "RPBE": 0.14, "range": "0.18 eV, of values near zero (0.12 eV without RPBE)", "signs": "differ"}, "in_rev-vdW-DF2": {"bonded": "F to 1 Al", "bonded_on_the_clean_face": "F to 1 Al", "bonds_to_the_slab_Å": {"F1–Al(s)": [1.7]}, "bader_charge_e": -0.92, "work_function_eV": {"the_layer_alone": 4.66, "with_it": 4.93}, "to_the_nearest_spectators_Å": ["F1–C(l) 3.13", "F1–C(l) 3.20", "F1–C(l) 3.25"], "structure_Å": "F1 0.00 0.00 1.34; Al(s) -0.90 1.13 0.44; C(l) -2.84 0.65 0.22; C(l) -0.35 0.83 -1.73; C(l) -0.52 3.00 0.21"}, "notes_on_the_results": {"doubts": ["F*, with the layer, moves an atom of the slab by about 1.47 Å, so it doesn't simply lie on the face as that was cut."]}, "run_times": ["a search for a fragment's layers with the learned potential PET-MAD (98 atoms): 721 s on 16 vCPUs (AMD EPYC).", "anneals by molecular dynamics, and relaxations with a learned potential, and not DFT (92 atoms): 90 s on one shared H100.", "relaxations with a learned potential, and not DFT, 2 runs (92 to 93 atoms): 1 to 2 s each on one shared H100.", "rev-vdW-DF2 relaxation of a slab in our DFT code, 9 runs (92 to 93 atoms): 50 to 126 s each on 16 vCPUs (AMD EPYC, Intel Xeon).", "rev-vdW-DF2 single point on a slab in our DFT code, with a search for lower electronic states, 6 runs (92 to 93 atoms): 35 to 655 s each on 16 vCPUs (AMD EPYC, Intel Xeon).", "a search for a fragment's poses with the learned potential PET-MAD (85 atoms): 49 s on 16 vCPUs (Intel Xeon).", "a search for a fragment's poses among spectators with the learned potential PET-MAD (93 atoms): 217 s on 16 vCPUs (AMD EPYC).", "r²SCAN+rVV10 single point on a slab in our DFT code, with a search for lower electronic states, 3 runs (92 to 93 atoms): 176 to 372 s each on 16 vCPUs (AMD EPYC, Intel Xeon).", "optB88-vdW single point on a slab in our DFT code, with a search for lower electronic states, 3 runs (92 to 93 atoms): 45 to 57 s each on 16 vCPUs (AMD EPYC, Intel Xeon).", "RPBE single point on a slab in our DFT code, with a search for lower electronic states, 3 runs (92 to 93 atoms): 27 to 51 s each on 16 vCPUs (AMD EPYC, Intel Xeon).", "rev-vdW-DF2 force constants of an adsorbate by finite differences in our DFT code (93 atoms): 100 s on 16 vCPUs (AMD EPYC)."]}